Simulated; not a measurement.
{"formula": "Ca2Mn(PO4)2·2H2O", "space_group": "P-1", "property": "dielectric response", "method": {"name": "r²SCAN+U (U = 1.7 eV on Mn) finite displacements for the vibrations and the Born charges, by forces and Berry phases, and HSE06 perturbation theory for the electronic permittivity, at 0 K, in its magnetic order", "program": "dft", "known_error": "In our tests of this method on magnetic insulators in which HSE06 gave a value, most of them with a U, the electronic permittivity was typically 5% from the measured one (12 crystals, whose mean errors reached 10%), and the static one typically 7% (15, many measured at room temperature, whose mean errors reached 21%), but no tested crystal was molecular or hydrogen-bonded."}, "notes": ["Perturbation theory here doesn't take r²SCAN with spin, so the electronic permittivity is HSE06's, on the same structure.", "Harmonic stretches of bonds to H lie several per cent above the real ones.", "Any group that turns in the real crystal, and would add to the static permittivity, is held here in one orientation.", "The indices and the reflectance, at normal incidence, hold well below the gap and above the vibrations, and the polarisability is by Clausius and Mossotti's relation. A single permittivity is a mean over directions, and the single index and the reflectance follow from the mean electronic permittivity. The principal indices are listed lowest first, and the birefringence is their spread.", "Tensors have x along a and y in the plane of a and b, and a Born tensor is that of the atom at its site's listed position, with a row for each direction of the field. An element's sites are numbered in the structure's order.", "The listed frequencies are harmonic, at Γ and transverse, with each degenerate set given once. Stability away from Γ wasn't calculated.", "The remaining notes are on the crystal's structure and ground state.", "In our tests on oxides of divalent Mn or Ni, the gap in r²SCAN with a U was mostly too narrow, by up to 1.8 eV.", "r²SCAN+U can choose the wrong magnetic order, or give one to a crystal that really has none."], "values": {"static_permittivity": 8.06, "electronic_permittivity": 2.71, "ionic_permittivity": 5.35, "refractive_index": 1.65, "principal_refractive_indices": [1.636, 1.645, 1.657], "birefringence": 0.02, "reflectance_below_the_gap": 0.06, "electronic_polarisability_Å3_per_formula_unit": 16.7, "static_permittivity_tensor": [[7.86, -0.47, -0.47], [-0.47, 7.37, -0.35], [-0.47, -0.35, 8.97]], "electronic_permittivity_tensor": [[2.71, 0.02, 0.03], [0.02, 2.72, 0.01], [0.03, 0.01, 2.7]], "born_charges_e": [{"site": "Ca", "mean": 2.42, "tensor": [[2.37, -0.07, -0.05], [-0.07, 2.5, 0.06], [-0.09, -0.07, 2.39]]}, {"site": "Mn", "mean": 2.42, "tensor": [[2.72, -0.03, 0.03], [0.04, 2.31, -0.09], [0.1, 0.13, 2.23]]}, {"site": "H1", "mean": 0.68, "tensor": [[0.66, 0.38, -0.04], [0.44, 1.09, -0.12], [-0.01, -0.07, 0.28]]}, {"site": "H2", "mean": 0.74, "tensor": [[0.54, 0.1, 0.37], [0.04, 0.34, 0.11], [0.43, 0.32, 1.34]]}, {"site": "P", "mean": 3.32, "tensor": [[3.37, -0.08, 0.01], [-0.15, 3.28, 0.12], [-0.11, -0.16, 3.31]]}, {"site": "O1", "mean": -1.35, "tensor": [[-1.23, -0.14, -0.18], [-0.19, -1.29, 0.14], [-0.23, -0.07, -1.52]]}, {"site": "O2", "mean": -1.78, "tensor": [[-2.32, -0.16, 0.45], [-0.15, -1.45, 0.01], [0.44, 0.06, -1.58]]}, {"site": "O3", "mean": -1.76, "tensor": [[-1.44, 0.06, 0.13], [0.16, -1.94, -0.39], [0.21, -0.34, -1.91]]}, {"site": "O4", "mean": -1.72, "tensor": [[-1.15, -0.02, -0.18], [-0.03, -2.26, 0.22], [-0.18, 0.31, -1.74]]}, {"site": "O5", "mean": -1.76, "tensor": [[-2.15, -0.06, -0.53], [-0.08, -1.45, -0.11], [-0.5, -0.03, -1.68]]}], "infrared_active_frequencies_cm-1": [108, 147, 169, 193, 205, 227, 230, 249, 259, 281, 312, 378, 438, 479, 536, 555, 579, 787, 837, 910, 941, 961, 981, 1085, 1684, 3068, 3244], "permittivity_that_each_adds": [0.11, 0.57, 0.63, 0.55, 0.26, 0.05, 0.63, 0.45, 0.79, 0.05, 0.25, 0.02, 0.0, 0.01, 0.16, 0.07, 0.11, 0.06, 0.08, 0.02, 0.04, 0.13, 0.15, 0.1, 0.01, 0.04, 0.03], "other_optical_frequencies_cm-1": [106, 147, 178, 185, 203, 222, 238, 241, 255, 290, 312, 371, 422, 436, 548, 578, 597, 800, 838, 926, 971, 987, 1024, 1103, 1676, 3045, 3243], "highest_polar_longitudinal_frequency_cm-1": 3295}, "measured": ["Measured: refractive index 1.644 (fairfieldite, at 589 nm, single tabulated value)."], "structure": {"cell": {"a": 5.506, "b": 5.793, "c": 6.558, "alpha": 90.2, "beta": 102.48, "gamma": 108.78}, "sites": [["Ca", "2i", 0.3354, 0.602, 0.2327], ["Mn", "1a", 0, 0, 0], ["H", "2i", 0.0801, 0.282, 0.6569], ["H", "2i", 0.1901, 0.929, 0.4361], ["P", "2i", 0.3514, 0.7529, 0.7672], ["O", "2i", 0.0684, 0.8426, 0.302], ["O", "2i", 0.1207, 0.6922, 0.8814], ["O", "2i", 0.3033, 0.5434, 0.5997], ["O", "2i", 0.3851, 0.9967, 0.6721], ["O", "2i", 0.3974, 0.2472, 0.0686]], "relaxed_in": "r²SCAN+U (U = 1.7 eV on Mn)", "starting_structure": "a calculated one from the Materials Project"}, "ground_state": {"method": "r²SCAN+U", "program": "dft", "energy_above_hull_meV_per_atom": 0, "magnetic_order": "antiferromagnetic"}, "notes_on_the_results": {"notes": ["Of the 5.35 that the ions add to the mean permittivity, 0.79 comes from the vibration at 259 cm⁻¹ (kinetic energy 52% O, 21% Mn, 14% Ca and 10% P), 0.63 from that at 230 cm⁻¹ (61% O and 30% Ca) and 0.63 from that at 169 cm⁻¹ (62% Mn and 27% O). The lowest vibration that adds 0.1 or more is at 108 cm⁻¹ (42% Mn, 32% O and 24% Ca), and adds 0.11. The polar vibrations' mean frequency, weighted by what each adds and taken over inverse squares, is 215 cm⁻¹.", "The lowest optical vibration's kinetic energy is 50% O, 32% Ca and 17% P, and the highest one's 94% H.", "The structure's symmetry forbids piezoelectricity.", "For comparison, the crystal was relaxed again and calculated wholly in PBEsol, with a U of 3.9 eV on Mn. Its volume there is 0.7% smaller. Its gap on the k-mesh is then 4.49 eV. That gives a mean electronic permittivity of 2.98 and a static one of 8.74, with the lowest vibration at 105 cm⁻¹. That relaxation, and any run in PBEsol with phonons or Berry phases, count in this record's times, but not in its values."]}, "run_times": {"this_property": ["r²SCAN+U finite-difference Γ-point phonons with their ground state (38 atoms, 24 k-points, spin-polarised): 13 min on 16 vCPUs (AMD EPYC).", "r²SCAN+U single point with Berry-phase polarisation, 58 runs (38 atoms, 48 k-points, spin-polarised): 14 to 53 s each on 16 vCPUs, summing to 32 min.", "HSE06 single point (38 atoms, 12 k-points, spin-polarised): 33 s on 16 vCPUs (AMD EPYC).", "HSE06 DFPT permittivity and Born charges with their ground state (38 atoms, 12 k-points, further k-points of its own for the field's response, spin-polarised): 4.8 min on 32 vCPUs (AMD EPYC).", "PBEsol+U single point, 2 runs (38 atoms, spin-polarised): 11 s (24 k-points) and 21 s (120 k-points) on 16 vCPUs (AMD EPYC).", "PBEsol+U relaxation (38 atoms, 24 k-points, spin-polarised, 7 steps): 18 s on 16 vCPUs (AMD EPYC).", "PBEsol+U single point with band energies, 2 runs (38 atoms, 120 k-points, spin-polarised): 48 s (bands at 45 k-points) and 56 s (bands at 107 k-points) on 16 vCPUs (AMD EPYC).", "PBEsol+U DFPT Γ-point phonons, permittivity and Born charges with their ground state (38 atoms, 24 k-points, further k-points of its own for the field's response, spin-polarised): 2.1 min on 16 vCPUs (AMD EPYC).", "Together these used 16 vCPU-hours."]}}